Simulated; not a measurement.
{"formula": "Ag2Mn3V3O12", "space_group": "C2/c", "property": "surface energy and work function", "of": {"face": "(1 1 0)", "terminations": ["O, with O at 0.22 Å, MnO2 at 0.92 Å and V at 1.17 Å beneath it as cut", "O (out of MnO3), with O at 0.95 Å and V at 1.36 Å beneath it as cut"]}, "method": {"name": "r²SCAN on a slab", "program": "dft", "known_error": "In our r²SCAN tests on four faces of Fe and Ni, work functions were 0.25 to 1.0 eV too low, and Fe's mean surface energy matched measurement; other magnets' are untested."}, "notes": ["The slab was started in the crystal's magnetic order, and no other was tried at the face.", "The surface stress is rough: in our test on one face of a metal, it went from 0.8 to 1.9 N/m with the mesh and the thickness.", "The moments are sizes, for each element's outermost atoms, however deep those lie. Each is within a sphere whose radius is about 0.4 of its atom's shortest bond, so a change in that bond at the face changes the value by that alone.", "The cut isn't flat, but goes round some atoms.", "The slab's two sides differ, so its energy and stress are their means, and any pair of numbers is in the order of the terminations.", "In r²SCAN+U (U = 1.7 eV on Mn and 1 eV on V) the crystal has a gap of 0.32 eV. Here it's relaxed and cut without the U, which our slabs keep only for closed shells, or for magnets with a clear gap. The slab's d or f electrons may still have settled in other orbitals than the crystal's, which isn't checked directly.", "The slab's atoms weren't shaken in DFT, so any distortion that orders the orbitals at the face may have been missed. In our tests with a U on six faces whose ions have a choice of orbitals, shaking lowered two surface energies, by 12 and 23%.", "The slab is bare and stoichiometric. A learned potential (PET-OMat) chose its cut and starting positions, from which r²SCAN relaxed it, with its middle held. A reconstruction may have been missed, and no other thickness was tried.", "The remaining notes are on the crystal's structure and ground state.", "r²SCAN can choose the wrong magnetic order, or give one to a crystal that really has none."], "caution": "The crystal's structure or ground state is in some doubt; see the notes after the results.", "values": {"mean_surface_energy_J_per_m2": 0.71, "work_function_eV": [5.71, 5.79], "mean_tensile_surface_stress_averaged_over_directions_N_per_m": 0.9, "outer_atoms_move_out_from_slab_middle_A": [{"O": -0.27}, {"O": 0.14}], "moment_within_spheres_of_topmost_atoms_μB": [{"Mn": 3.83}, {"Mn": 3.91}], "their_moment_within_spheres_in_the_crystal_μB": [{"Mn": 4.1}, {"Mn": 3.63}]}, "structure": {"cell": {"a": 11.782, "b": 13.063, "c": 6.821, "beta": 111.79}, "sites": [["Ag", "4a", 0, 0, 0], ["Ag", "4e", 0, 0.495, 0.25], ["Mn", "4e", 0, 0.7691, 0.25], ["Mn", "8f", 0.2096, 0.3384, 0.6198], ["V", "4e", 0, 0.2079, 0.25], ["V", "8f", 0.2281, 0.3881, 0.1201], ["O", "8f", 0.0412, 0.2801, 0.4825], ["O", "8f", 0.1155, 0.1274, 0.252], ["O", "8f", 0.1204, 0.101, 0.825], ["O", "8f", 0.159, 0.4934, 0.6014], ["O", "8f", 0.1604, 0.3257, 0.8791], ["O", "8f", 0.2161, 0.3182, 0.3286]], "relaxed_in": "r²SCAN", "starting_structure": "a calculated one from the Materials Project", "slab": {"atoms": 80, "thickness_A": 16.8, "surface_cell": {"a": 6.82, "b": 8.8, "gamma": 75.6}}}, "ground_state": {"method": "r²SCAN", "program": "dft", "energy_above_hull_meV_per_atom": 36, "magnetic_order": "ferromagnetic"}, "notes_on_the_results": {"notes": ["The cut breaks 10.3 Mn–O (1.97 to 2.16 Å) and 6.9 Ag–O (2.43 to 2.54 Å) bonds per nm², besides 1.7 Ag–O (2.93 Å) contacts, for the two new faces together.", "Another cut of this face gives 0.65 J/m², as the mean of its two sides.", "The remaining notes are on the crystal's structure and ground state.", "Without a U, the gap in r²SCAN of a compound with moments on an open d shell can be several times too narrow."]}, "run_times": {"this_property": ["The learned potential PET-OMat, first guess at the structure, which DFT may not use (40 atoms): 12 s on 4 vCPUs (AMD EPYC).", "The learned potential PET-OMat, screening and relaxations of candidate slabs, 4 runs: from 3.7 min (at most 96 atoms, 1 face) to 13 min (at most 144 atoms, 6 faces) on 16 vCPUs (AMD EPYC), summing to 26 min.", "r²SCAN relaxation in a fixed cell, 5 runs (80 atoms, spin-polarised, cell with vacuum): from 5.1 min (24 k-points, 8 steps) to 15 min (25 k-points, 10 steps) on 16 vCPUs (AMD EPYC), summing to 55 min.", "r²SCAN single point, 8 runs (spin-polarised): from 3.5 min (40 atoms, 400 k-points) to 11 min (80 atoms, 49 k-points, cell with vacuum) on 16 vCPUs (AMD EPYC), summing to 52 min.", "r²SCAN single point with band energies (80 atoms, 49 k-points, bands at 20 k-points, spin-polarised, cell with vacuum): 9.1 min on 16 vCPUs (AMD EPYC).", "Together these used 38 vCPU-hours.", "These runs were for 5 cuts of its faces together."]}}